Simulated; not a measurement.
{"formula": "C32H26Mn2N4O10", "space_group": "P-1", "property": "Bader charges", "method": {"name": "r²SCAN+rVV10, with Bader's analysis of the density", "program": "our DFT code", "known_error": "In our tests on over 100 crystals, our DFT code's and VASP's mean charges of an element differed by 0.01 e in the median, and by about 0.3 e at most, in perchlorates, where our DFT code's match a calculation with all the electrons."}, "notes": ["Sites are numbered by element in the order of the structure's list, and are given only where an element's atoms differ by 0.05 e or more.", "A Bader charge is not an oxidation state: in a salt it's usually smaller, and in an alloy it also counts how the atoms share the space.", "Our own script averages the atoms' charges, and gives any maximum of the density on a bond between two like atoms of a non-metal or metalloid to those atoms.", "The remaining notes are on the crystal's structure and ground state.", "Without a U, the gap in r²SCAN+rVV10 of a compound with moments on an open d shell can be several times too narrow.", "r²SCAN+rVV10 can choose the wrong magnetic order, or give one to a crystal that really has none."], "caution": "The crystal's structure or ground state is in some doubt; see the notes after the results.", "structure": {"cell": {"a": 7.488, "b": 9.703, "c": 10.762, "alpha": 84.64, "beta": 71.93, "gamma": 68.71}, "sites": [["N", "2i", 0.0009, 0.3173, 0.4101], ["N", "2i", 0.1868, 0.441, 0.7094], ["H", "2i", 0.0845, 0.8673, 0.079], ["H", "2i", 0.0972, 0.0699, 0.6439], ["H", "2i", 0.1929, 0.7286, 0.2158], ["H", "2i", 0.1489, 0.5824, 0.0273], ["H", "2i", 0.2154, 0.1124, 0.401], ["H", "2i", 0.2196, 0.3245, 0.8755], ["H", "2i", 0.299, 0.0288, 0.9901], ["H", "2i", 0.3022, 0.9923, 0.8323], ["H", "2i", 0.3416, 0.4348, 0.0326], ["H", "2i", 0.3446, 0.8761, 0.4865], ["H", "2i", 0.3721, 0.7412, 0.6906], ["H", "2i", 0.4566, 0.4812, 0.1994], ["H", "2i", 0.5241, 0.1165, 0.7578], ["Mn", "2i", 0.0728, 0.3519, 0.2001], ["C", "2i", 0.0251, 0.173, 0.6015], ["C", "2i", 0.0576, 0.8348, 0.8932], ["C", "2i", 0.0881, 0.9255, 0.9872], ["C", "2i", 0.0893, 0.1952, 0.4668], ["C", "2i", 0.1353, 0.7169, 0.3205], ["C", "2i", 0.1582, 0.5745, 0.5144], ["C", "2i", 0.2316, 0.586, 0.3777], ["C", "2i", 0.2573, 0.4461, 0.578], ["C", "2i", 0.2806, 0.3247, 0.7699], ["C", "2i", 0.2894, 0.9475, 0.9303], ["C", "2i", 0.4025, 0.4692, 0.3041], ["C", "2i", 0.4261, 0.3326, 0.5022], ["C", "2i", 0.4503, 0.2071, 0.7031], ["C", "2i", 0.4712, 0.8084, 0.925], ["C", "2i", 0.4957, 0.3468, 0.3642], ["C", "2i", 0.4778, 0.7891, 0.4309], ["O", "2i", 0.0328, 0.712, 0.9341], ["O", "2i", 0.0505, 0.881, 0.7827], ["O", "2i", 0.1995, 0.4955, 0.0782], ["O", "2i", 0.3627, 0.1907, 0.1545], ["O", "2i", 0.4479, 0.7049, 0.9994]], "relaxed_in": "r²SCAN+rVV10", "starting_structure": "a measured one from the Crystallography Open Database"}, "values": {"mean_charges_e": {"N": -1.36, "H": 0.17, "Mn": 1.54, "C": 0.34, "O": -1.29}, "charges_of_unlike_sites_e": {"H1": 0.04, "H2": 0.12, "H3": 0.12, "H4": 0.65, "H5": 0.09, "H6": 0.12, "H7": 0.05, "H8": 0.03, "H9": 0.65, "H10": 0.07, "H11": 0.1, "H12": 0.1, "H13": 0.09, "C1": -0.03, "C2": 1.68, "C3": 0.04, "C4": 0.56, "C5": -0.03, "C6": 0.51, "C7": 0.0, "C8": 0.53, "C9": 0.57, "C10": -0.02, "C11": -0.02, "C12": -0.01, "C13": -0.02, "C14": 1.71, "C15": -0.03, "C16": -0.03}, "mean_basin_volumes_Å3": {"N": 13.4, "H": 5.6, "Mn": 11.2, "C": 9.1, "O": 16.8}}, "ground_state": {"method": "r²SCAN+rVV10", "program": "our DFT code", "energy_above_hull_meV_per_atom": 163, "magnetic_order": "ferromagnetic", "kind_of_order_is_decided_in_this_method": false}, "notes_on_the_results": {"notes": ["The remaining notes are on the crystal's structure and ground state.", "The magnetic order is undecided, since the lowest states are too close to rank with confidence.", "The gap depends on the order: in r²SCAN+rVV10 and on the same k-points, another state, with opposed spins and no net moment, has a gap that is 0.09 eV wider."]}, "run_times": {"this_property": ["Our DFT code, r²SCAN+rVV10 single point with Bader charges (74 atoms, 60 k-points, spin-polarised): 2.6 min on 16 vCPUs (AMD EPYC)."]}}